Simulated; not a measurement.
{"fragment": "Mo(CH3C(CH2)(CH3)N)((CH3)3CN)", "formula": "MoC8H17N2", "face": "Mo(111)", "about": "Part of a network of reactions for the thermal atomic layer deposition of Mo on itself. The slab was cut from the crystal at rev-vdW-DF2's lattice (a = 3.149 Å), and is 9.7 Å thick, with its lowest 50% of atoms held. In rev-vdW-DF2 its surface energy is 8% above that of the lowest face that was tried, (110). In rev-vdW-DF2's tests of this slab with Cl, CO and an adatom, a finer k-mesh than the energies' moved an energy of adsorption by up to 0.03 eV (1.5%), a wider cell (where the site was the same) by 0.010 eV (0.6%), and more held layers by 0.06 eV (3.7%), where the percentages are of those energies' mean size.", "method": "Plane-wave PAW DFT. rev-vdW-DF2 made the structures and vibrations, from starts that learned potentials proposed, and r²SCAN+rVV10, optB88-vdW and RPBE are single points on those structures. optB88-vdW is close kin to rev-vdW-DF2, so their agreement shows little, and RPBE has no dispersion, so it binds large fragments too weakly. A star marks what is adsorbed. Each fragment is alone in its cell on a clean face, where a film that grows is crowded and rough. Energies are electronic, with no zero-point energy unless they say so. The slab is Mo108, with its lowest 54 atoms held, in a cell of 1.55 nm² by 27.5 Å, with a dipole correction. Its k-mesh is 2×2 shifted for structures and 2×2 shifted for energies, which are extrapolated from a Gaussian smearing of 0.2 eV. Each energy had a search for lower electronic states. rev-vdW-DF2's also tested for a magnet, and the other methods have spin only where it found one. Free molecules and solids were relaxed in rev-vdW-DF2 too, in cells and meshes of their own, and each method has one cutoff for them and the slab. Atoms count as bonded within 1.22 times the sum of their covalent radii plus 0.1 Å, and hollows of different stacking aren't told apart. Wavenumbers are with the slab held still, so by the reduced mass the stretch of a bond to one of its atoms is too low, by up to about half where that atom is much the lighter.", "search": "The learned potential PET-MAD relaxed 112 starts, which were made by docking it at random sites. It then tried 96 changes to the lowest. Another learned potential relaxed 144 more starts. DFT relaxed 4 of the proposed structures.", "known_errors": ["Against 9 binding energies of H, O and small molecules on Ru, Rh and Ir, derived from measurements, the mean absolute error was 0.33 eV (29% of the mean size) in rev-vdW-DF2, 0.49 (43%) in r²SCAN+rVV10, 0.33 (29%) in optB88-vdW and 0.29 (25%) in RPBE. In rev-vdW-DF2, all of them were too strong. RPBE's error is mostly that of NH₃ and two alkanes, which it binds too weakly or not at all. In rev-vdW-DF2, 7 differences between them of over 0.2 eV (0.61 on average) were 25% off, and 100% had the right sign. So rev-vdW-DF2 missed our pass mark (0.2 eV and 25%, with differences under 50% off and 85% right in sign). Trends between faces are barely tested. No measured case had a halogen, a precursor or a large ligand, or was on Mo or a compound.", "In all 26 whole reactions that were checked against tabulated enthalpies (of metal halides, carbonyls and RuO₄), all four methods put the way from the gaseous precursor to the film too far uphill, by a mean 1.6 to 1.9 eV a molecule (47% to 57% of the mean size). Their spread doesn't show this error, and how it's shared among the steps is unknown.", "A random 75 early fragments were searched again, about three times as hard and from another seed. In rev-vdW-DF2 that found a state over 0.1 eV lower (3% of a mean formation energy) in 6 of them, by at most 0.8 eV. The larger ones among them had had about 50 to 65 starts on PET-MAD, where later ones have 112."], "first_starts_that_became_something_else_on_PET-MAD": {"Mo(cyclo[C(CH3)2CH2N])((CH3)3CN)*": 2, "Mo(CH3C(CH2)(CH3)N)* + (CH3)3CN*": 1}, "formation_energy_eV": {"reaction": "Mo(solid) + 8 CH4(g) + 2 NH3(g) → Mo(CH3C(CH2)(CH3)N)((CH3)3CN)* + 10.5 H2(g)", "rev-vdW-DF2": 2.53, "r²SCAN+rVV10": 2.95, "optB88-vdW": 2.37, "RPBE": 6.29, "range": "3.92 eV, 111% of their mean size (0.58 eV without RPBE)", "signs": "agree"}, "in_rev-vdW-DF2": {"bonded": "Mo to 7 Mo; C to 1 Mo; N to 2 Mo (×2)", "bonds_to_the_slab_Å": {"Mo1–Mo(s)": [2.5, 2.63, 2.88, 2.89, 2.98, 2.99, 3.23], "C2–Mo(s)": [2.17], "N14–Mo(s)": [2.09, 2.21], "N28–Mo(s)": [2.09, 2.23]}, "own_bonds_Å": {"C2–C5": 1.54, "C5–C6": 1.53, "C5–C10": 1.53, "Mo1–N14": 2.01, "C5–N14": 1.5, "C15–C19": 1.53, "C19–C20": 1.54, "C19–C24": 1.53, "Mo1–N28": 2.04, "C19–N28": 1.49}, "bader_charge_e": -1.64, "bader_charges_e": {"Mo1": 0.64, "C2": -0.36, "C5": 0.34, "C6": 0.0, "C10": 0.02, "N14": -1.22, "C15": -0.05, "C19": 0.36, "C20": 0.0, "C24": 0.01, "N28": -1.23}, "work_function_eV": {"clean": 4.27, "with_it": 3.66}, "d_band_centre_of_the_bonded_atoms_when_clean_eV": -0.16, "largest_move_of_a_slab_atom_Å": 0.15, "wavenumbers_cm-1": "60 68 81 89 104 134 145 164 174 184 214 220 234 249 257 262 277 294 327 336 343 360 397 443 447 483 506 518 532 550 558 770 799 880 892 902 903 921 930 953 961 987 1007 1015 1026 1123 1144 1165 1192 1200 1217 1282 1326 1337 1344 1355 1360 1395 1411 1420 1421 1428 1434 1436 1442 1446 1479 2720 2813 2826 2884 2905 2905 2919 2922 2966 2976 2983 2986 2990 2992 2997 3000 3005", "poses_and_their_eV_above_it_on_the_structures_mesh": [["Mo to 7 Mo; C to 1 Mo; N to 2 Mo (×2)", 0.0], ["Mo to 7 Mo; C to 1 Mo (×2); N to 2 Mo (×2)", 0.0], ["Mo to 7 Mo; C to 1 Mo; H to 1 Mo; N to 2 Mo (×2)", 0.05], ["Mo to 7 Mo; C to 1 Mo; H to 1 Mo; N to 2 Mo (×2)", 0.08]], "structure_Å": "Mo1 0.00 0.00 0.97; C2 -0.27 4.02 2.06; H3 -0.67 4.87 2.67; H4 0.82 3.97 2.27; C5 -0.96 2.72 2.48; C6 -2.43 2.99 2.85; H7 -2.49 3.64 3.73; H8 -2.94 3.48 2.01; H9 -2.96 2.05 3.08; C10 -0.25 2.10 3.69; H11 0.80 1.87 3.44; H12 -0.25 2.80 4.54; H13 -0.75 1.17 4.02; N14 -0.93 1.75 1.34; C15 3.09 -2.63 2.45; H16 3.07 -3.51 1.76; H17 3.72 -1.79 2.08; H18 3.55 -2.98 3.39; C19 1.66 -2.13 2.66; C20 0.79 -3.27 3.22; H21 -0.24 -2.93 3.38; H22 1.19 -3.63 4.19; H23 0.78 -4.13 2.52; C24 1.69 -0.97 3.66; H25 0.67 -0.62 3.88; H26 2.15 -1.28 4.61; H27 2.27 -0.13 3.25; N28 1.08 -1.68 1.37; Mo(s) -0.18 -0.12 -1.52; Mo(s) -2.41 -1.41 -0.66; Mo(s) 2.08 -1.47 -0.60; Mo(s) -0.23 2.53 -0.60; Mo(s) -0.19 -2.74 0.08; Mo(s) -2.48 1.15 0.08; Mo(s) 2.15 1.21 0.05; Mo(s) -0.21 4.99 0.12"}, "run_times": ["a search for a fragment's poses with the learned potential PET-MAD (136 atoms): 2,116 s on 16 vCPUs (AMD EPYC).", "relaxations with a learned potential, and not DFT (136 atoms): 43 s on one shared H100.", "rev-vdW-DF2 relaxation of a slab, 5 runs (108 to 136 atoms): 110 to 3,350 s each on 16 vCPUs (AMD EPYC, Intel Xeon).", "rev-vdW-DF2 single point on a slab, with a search for lower electronic states, 3 runs (108 to 136 atoms): 54 to 1,017 s each on 16 vCPUs (AMD EPYC, Intel Xeon).", "r²SCAN+rVV10 single point on a slab, with a search for lower electronic states, 2 runs (108 to 136 atoms): 297 to 330 s each on 16 vCPUs (AMD EPYC, Intel Xeon).", "optB88-vdW single point on a slab, with a search for lower electronic states, 2 runs (108 to 136 atoms): 64 to 79 s each on 16 vCPUs (AMD EPYC).", "RPBE single point on a slab, with a search for lower electronic states, 2 runs (108 to 136 atoms): 69 to 70 s each on 16 vCPUs (AMD EPYC).", "rev-vdW-DF2 force constants of an adsorbate by finite differences in the DFT code, 5 runs (136 atoms): 1,334 to 4,010 s each on 16 vCPUs (AMD EPYC, Intel Xeon)."]}